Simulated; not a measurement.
{"formula": "FeIr3", "space_group": "Pm-3m", "property": "vacancy", "of": {"defect": "Ir vacancy", "charge": 0}, "method": {"name": "r²SCAN supercell, relaxed in a fixed cell", "program": "dft", "known_error": "In 25 pure metals the vacancy's energy was 0.3 eV from the measured one on average and up to 1.1 eV off; no alloy or metallic compound was checked, and of magnetic compounds only two oxides, whose O vacancies were 0.3 and 0.9 eV too high."}, "notes": ["It is in an antiferromagnetic supercell of 64 atoms that repeats every 10.7 Å.", "In the compound the chemical potential of Ir is at most its element's, and wherever it is lower, the vacancy costs less by as much.", "The values leave out spin–orbit coupling.", "The remaining notes are on the crystal's structure and ground state.", "A real form can lie above another if it is made at high pressure or temperature. DFT can also misrank two forms, as r²SCAN puts rutile above anatase, and hcp Co above bcc.", "r²SCAN puts the magnetic metals Cr, Fe and Co too low in energy beside many of their compounds, so one that has been made can seem unstable, most of all where that element is among its competing phases.", "r²SCAN can give a metal moments that are too large, or that the real one lacks, and can choose the wrong order."], "caution": "The crystal's structure or ground state is in some doubt; see the notes after the results.", "values": {"formation_energy_with_its_atom_put_in_its_element_eV": 1.81, "the_same_with_no_atom_moved_eV": 1.89, "element_as": "fcc Ir (space group Fm-3m)", "change_of_net_moment_muB": 0.4}, "structure": {"cell": {"a": 3.806}, "sites": [["Fe", "1a", 0, 0, 0], ["Ir", "3c", 0, 0.5, 0.5]], "relaxed_in": "r²SCAN", "starting_structure": "a calculated one from the Materials Project"}, "ground_state": {"method": "r²SCAN", "program": "dft", "energy_above_hull_meV_per_atom": 31, "magnetic_order": "antiferromagnetic"}, "notes_on_the_results": {"notes": ["A magnetic order or a slight distortion makes its Ir atoms unlike, and this is the cheapest that was calculated.", "Relaxing moves the nearest atoms: 8 Ir by under 0.01 Å on average; 4 Fe by 0.04 Å inwards on average.", "A learned potential (PET-OMat) gave DFT its first guesses, and found no other low minimum by pushing the atoms around this vacancy. Also relaxed: another Ir, 0.10 eV higher (its largest move is Fe's 0.04 Å).", "The remaining notes are on the crystal's structure and ground state.", "Another structure of this formula, one from the Materials Project in space group I4/mmm, lies 16 meV per atom below the crystal.", "In its magnetic order, a distortion strains the crystal by up to 0.6%, which is averaged out in the structure that is given."]}, "run_times": {"this_property": ["The learned potential PET-OMat, relaxations of a supercell with a vacancy (63 atoms, 2 defect positions): 32 s on 16 vCPUs (AMD EPYC).", "r²SCAN relaxation in a fixed cell, 3 runs (16 k-points, spin-polarised, 4 steps): from 35 s (64 atoms) to 1.9 min (63 atoms) on 16 vCPUs (AMD EPYC), summing to 3.4 min.", "r²SCAN single point, 5 runs (spin-polarised): from 13 s (8 atoms, 1,536 k-points) to 6.5 min (63 atoms, 192 k-points) on 16 vCPUs, summing to 12 min.", "r²SCAN single point (8 atoms, 128 k-points, spin-polarised): 8 s on 4 vCPUs (Intel Xeon 6975P-C).", "Together these used 4.4 vCPU-hours.", "Its runs, timed or not, include those on the perfect crystal, but not any shared ones behind its element's energy."]}}